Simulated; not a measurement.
{"formula": "BeZnGe2As4", "space_group": "I-4", "property": "surface energy and band edges", "of": {"face": "(1 0 1)", "terminations": ["half a plane of Zn, with As at 0.53 Å beneath it as cut", "half a plane of Zn, with As at 0.66 Å beneath it as cut"]}, "method": {"name": "r²SCAN on a slab, with HSE06 for the band edges that are marked so", "program": "dft", "known_error": "We haven't tested such a face's values against measurement."}, "notes": ["The surface stress is rough: in our test on one face of a metal, it went from 0.8 to 1.9 N/m with the mesh and the thickness.", "The cut leaves half of one plane on each side, and a face that ends in a whole plane can have very different values.", "The cut breaks 5.9 Zn–As (2.43 Å), 2.9 Be–As (2.28 Å) and 2.9 Ge–As (2.45 Å) bonds per nm², for the two new faces together.", "The slab's two sides differ, so its energy and stress are their means, and any pair of numbers is in the order of the terminations.", "The slab is bare and stoichiometric. A learned potential (PET-OMat) chose its cut and starting positions, from which r²SCAN relaxed it, with its middle held. A reconstruction may have been missed."], "caution": "Some of these results are doubtful; see the notes after them.", "structure": {"cell": {"a": 5.53, "c": 11.049}, "sites": [["Be", "2a", 0, 0, 0], ["Zn", "2c", 0, 0.5, 0.25], ["Ge", "2b", 0, 0, 0.5], ["Ge", "2d", 0, 0.5, 0.75], ["As", "8g", 0.2363, 0.2369, 0.12]], "relaxed_in": "r²SCAN", "starting_structure": "a calculated one from the Open Quantum Materials Database", "slab": {"atoms": 80, "thickness_A": 24.7, "surface_cell": {"a": 6.77, "b": 10.34, "gamma": 102.6}}}, "values": {"mean_surface_energy_J_per_m2": 0.96, "ionisation_energy_eV": null, "electron_affinity_eV": null, "mean_tensile_surface_stress_averaged_over_directions_N_per_m": 1.2, "outer_atoms_move_out_from_slab_middle_A": [{"Zn": -0.76}, {"Zn": -0.72}]}, "ground_state": {"method": "r²SCAN", "program": "dft", "energy_above_hull_meV_per_atom": 9, "magnetic_order": "none"}, "notes_on_the_results": {"notes": ["Once relaxed, the slab seems to have an electric field inside, which tilts its levels from one face to the other. So its levels are unreliable, and aren't given as values.", "Relaxing moves As atoms by up to 1.1 Å, so the values are of a face that has rearranged, and may no longer end as it was cut.", "The slab has no gap, because its faces have states of their own or charge passes between them. Moments or a larger reconstruction could open a gap and lower the energy.", "Another cut of this face, which the learned potential puts about as low or lower, wasn't calculated to the end or failed a check.", "The remaining notes are on the crystal's structure and ground state.", "At its size, the gap in r²SCAN is typically 20 to 40% too narrow, by our tests, and can be under half the real one."]}, "run_times": {"this_property": ["The learned potential PET-OMat, first guess at the structure, which DFT may not use (8 atoms): 6 s on 4 vCPUs (AMD EPYC).", "The learned potential PET-OMat, screening and relaxations of candidate slabs, 4 runs (at most 128 atoms): from 51 s (1 face) to 5.9 min (14 faces) on 16 vCPUs (AMD EPYC), summing to 8.8 min.", "r²SCAN single point, 28 runs: from 18 s (16 atoms, 126 k-points) to 6.5 min (80 atoms, 48 k-points, cell with vacuum) on 16 vCPUs (AMD EPYC), summing to 41 min.", "r²SCAN single point, 7 runs: from 13 s (8 atoms, 63 k-points) to 33 s (24 atoms, 9 k-points, cell with vacuum) on 4 vCPUs (AMD EPYC), summing to 2.3 min.", "r²SCAN relaxation in a fixed cell, 9 runs (cell with vacuum): from 25 s (24 atoms, 9 k-points, 6 steps) to 8.7 min (80 atoms, 24 k-points, 8 steps) on 16 vCPUs (AMD EPYC), summing to 19 min.", "r²SCAN single point with band energies, 3 runs (cell with vacuum): from 2.2 min (40 atoms, 25 k-points, bands at 20 k-points) to 3.4 min (64 atoms, 18 k-points, bands at 22 k-points) on 16 vCPUs (AMD EPYC), summing to 8.6 min.", "r²SCAN single point with band energies, 2 runs (8 atoms, bands at 1 k-point): 8 s (4×4×4 k-mesh) and 9 s (5×5×5 k-mesh) on 4 vCPUs (AMD EPYC).", "HSE06 single point with band energies (8 atoms, 5×5×5 k-mesh, bands at 3 k-points): 41 s on 16 vCPUs (AMD EPYC).", "HSE06 single point, 4 runs (cell with vacuum): from 9.8 min (24 atoms, 9 k-points) to 44 min (48 atoms, 6 k-points) on 16 vCPUs (AMD EPYC), summing to 2.1 h.", "Together these used 55 vCPU-hours.", "These runs were for 6 cuts of its faces together."]}}